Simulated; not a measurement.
{"formula": "Zn2Sn2As3N", "space_group": "C2", "property": "point defect", "of": {"defect": "Ni on Sn's site"}, "method": {"name": "HSE06 supercell at one k-point, with the atoms held where r²SCAN left them after a search in PBEsol, and corrected for its size", "program": "VASP 6.6.1, with our DFT code for the band gap and the permittivities, and pydefect 0.10.1 for the correction", "known_error": "Twelve levels of V to Ni in five semiconductors, none an oxide or halide, lay 0.2 eV too near the valence band on average and up to 0.75; those tests had no host whose gap r²SCAN closes."}, "notes": ["Charges from +2 to −4 were calculated, in a supercell of 48 atoms whose images lie 10.5 Å apart. There, at one mean-value k-point, away from Γ, VASP relaxed 34 defect structures with PBEsol, and then, with r²SCAN, the best at each charge that the defect held. A relaxation stops, often at its first step in the second functional, once it is predicted to gain under 4 meV more in the first or 8 meV in the second, and that gain is counted. One that runs out of steps may have up to 50 meV left. The size correction (after Kumagai and Oba) uses a static permittivity of 16 to 21 by axis, from our DFT code's perturbation theory with r²SCAN. That functional gives this crystal next to no gap, so the permittivity is a rough one, from a coarse k-mesh that avoids the points of high symmetry.", "VASP then ran HSE06 on four of the defect's structures and on the perfect cell, with the atoms held. Those are the states that were stable in r²SCAN or might become so, with any other spin that lay lowest in PBEsol but that neither of the two could hold, and the hybrid hasn't tested any other charge. The valence-band top is the perfect cell's highest level, moved by r²SCAN's step from its k-point to the true top, and the gap of 0.3 eV is HSE06's by our DFT code.", "Where Ni has a partly filled d or f shell, its levels are less sure, since its structures and spins come from semilocal functionals, and a hybrid too can misplace such a shell.", "Only the nearest neighbours are listed, so longer bonds may be left out.", "The values leave out spin–orbit coupling."], "caution": "Some of these results are doubtful; see the notes after them.", "structure": {"cell": {"a": 12.356, "b": 5.621, "c": 5.576, "beta": 116.45}, "sites": [["Zn", "4c", 0.1066, 0, 0.8103], ["Sn", "4c", 0.1169, 0.4271, 0.3949], ["As", "2a", 0, 0.7284, 0], ["As", "4c", 0.2488, 0.7098, 0.7829], ["N", "2b", 0, 0.2142, 0.5]], "relaxed_in": "r²SCAN", "starting_structure": "a calculated one from the Open Quantum Materials Database"}, "values": {"host_band_gap_eV": 0.28, "stable_charges": [0], "transition_levels": []}, "ground_state": {"method": "r²SCAN", "program": "our DFT code", "energy_above_hull_meV_per_atom": 92, "magnetic_order": "none"}, "notes_on_the_results": {"notes": ["The defect is neutral at every Fermi level, with no level found in the gap. No positive state was found to be stable in the gap (though the crossing (+2/0) lies only 0.12 eV inside the valence band). No negative state was found to be stable in the gap (though the crossing (0/−1) lies only 0.14 eV inside the conduction band).", "Counting from the valence-band top, the study from r²SCAN's energies, in the same gap, has (0/−1) at 0.15 eV.", "At a charge of 0, with two unpaired electrons and 65% of the atoms' spin on one Ni, it has 1 N at 1.91 Å and 3 As at 2.35 to 2.39 Å, where Sn had 1 N at 2.15 Å and 3 As at 2.59 to 2.64 Å.", "In HSE06 some of the charge is in a band at a charge of +1, so that state is left out.", "At a charge of 0, HSE06 leaves a force of 0.7 eV/Å, net of any in the perfect cell, on an atom, so that state might gain up to some tenths of an eV by relaxing. At a charge of 0 a carrier has a wide orbital, which in so small a cell gains up to 0.13 eV too much by exchange with itself, so it may be bound that much less.", "These further numbers aren't settled. A state at a charge of +1 isn't counted, since some of the charge is in a band. If it is counted, then by HSE06's own states, at +2, +1, 0 and −1, (+1/0) lies 0.03 eV above the valence-band top. The energy of so spread a hole depends on the cell. At its one k-point, the perfect crystal's highest filled level lies 0.10 eV below the valence-band top, and the hole gains up to 0.13 eV by exchange with itself.", "In r²SCAN another spin lay about as low at a charge of −1. The hybrid may not have been run with that spin, so such a charge may be more stable than it seems here.", "In r²SCAN the crystal's bands meet or nearly do, so its step to the valence-band top is rough.", "The remaining notes are on the crystal's structure and ground state.", "The ground state's bands, in r²SCAN, touch or overlap only slightly, and that functional can close a real gap."]}, "run_times": {"this_property": ["Our DFT code, r²SCAN single point (8 atoms, 48 k-points): 9 s on 4 vCPUs (Intel Xeon Platinum 8488C).", "Our DFT code, HSE06 single point with band energies, 3 runs (8 atoms, 5×5×5 k-mesh): from 2.7 min (bands at 2 k-points) to 3.3 min (bands at 5 k-points) on 16 vCPUs (AMD EPYC), summing to 9.0 min.", "Our DFT code, r²SCAN single point with band energies (8 atoms, 135 k-points, bands at 4 k-points): 19 s on 4 vCPUs (Intel Xeon Platinum 8488C).", "Our DFT code, r²SCAN DFPT permittivity and Born charges with their ground state (8 atoms, 48 k-points): 7.2 min on 4 vCPUs (AMD EPYC).", "Our DFT code, r²SCAN DFPT Γ-point phonons with their ground state (8 atoms, 48 k-points): 38 min on 4 vCPUs (Intel Xeon 6975P-C).", "pydefect, finite-size charge corrections, 40 runs: 2 to 3 s each on 4 vCPUs (AMD EPYC), summing to 98 s.", "Its runs, timed or not, include those on the perfect crystal, and the semilocal search for the defect's structures."]}}